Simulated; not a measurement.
{"formula": "CuZn2InS4", "space_group": "I-42m", "property": "spin–orbit splittings at the band edges", "method": {"name": "r²SCAN with spin–orbit coupling", "program": "dft", "known_error": "In our tests on 11 semiconductors with no atom heavier than tellurium, r²SCAN's split-off energies were typically 5% under the measured ones (in Carrier and Wei, arXiv:cond-mat/0403409), while its gaps are usually too narrow, and its spin splittings have had only one test against measurement (Sakano et al., arXiv:1205.3005)."}, "notes": ["The bands, and so the gap, were made self-consistent with spin–orbit coupling, with no atom moved.", "The remaining notes are on the crystal's structure and ground state.", "r²SCAN puts Cu's and Ag's filled d levels too high, so such a compound's gap is typically 0.6 to 1.1 eV too narrow, and can close."], "caution": "Some of these results are doubtful; see the notes after them.", "values": {"r²SCAN_gap_without_the_coupling_eV": 1.19, "r²SCAN_gap_with_the_coupling_eV": 1.17, "valence_top_at": "Γ", "conduction_bottom_at": "Γ", "valence_spin_splitting_meV": 0, "valence_spin_splitting_coefficient_α_eV_Å": 0.07, "conduction_spin_splitting_meV": 0, "conduction_spin_splitting_coefficient_α_eV_Å": "under 0.05"}, "structure": {"cell": {"a": 5.453, "c": 10.956}, "sites": [["Cu", "2a", 0, 0, 0], ["Zn", "4d", 0, 0.5, 0.25], ["In", "2b", 0, 0, 0.5], ["S", "8i", 0.2362, 0.2362, 0.1286]], "relaxed_in": "r²SCAN", "starting_structure": "a calculated one from the Materials Project"}, "ground_state": {"method": "r²SCAN", "program": "dft", "energy_above_hull_meV_per_atom": 5, "magnetic_order": "none"}, "notes_on_the_results": {"notes": ["r²SCAN's gap with the coupling, 1.17 eV, is well under HSE06's with spin–orbit coupling, 2.03, which can make the spin splittings many times too large.", "Without the coupling, the valence edge at Γ has three levels within 115 meV. With it, the second pair of levels there lies 32 meV lower than the first, and the third 133 meV lower. The closest fit to one threefold level has a split-off energy of 43 meV. That doesn't count as a value, since unrelated levels can fit so small an energy by chance.", "Without the coupling, the conduction edge isn't a threefold level that lies clear of the other bands, so it gets no split-off energy.", "Spins at the valence edge: the band's two branches lie within 1 meV of each other. Near Γ they part by 2αk, with a linear coefficient α of 0.07 eV Å across [0 0 1] and next to nothing along it. The two branches carry next to no spin. What they have is about 2% of a full spin, and its share on one axis, 50%, doesn't count.", "Spins at the conduction edge: the band's two branches lie within 1 meV of each other. Near Γ they have no splitting that is linear in k, or one with a coefficient under 0.05 eV Å."]}, "run_times": {"this_property": ["r²SCAN+SOC single point with band energies (8 atoms, 75 k-points, with a search for the band edges): 44 s on 16 vCPUs (Intel Xeon)."]}}